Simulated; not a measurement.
{"formula": "ScPd12Bi3", "space_group": "P4/mmm", "property": "optical response and colour of a metal", "method": {"name": "r²SCAN", "program": "dft", "known_error": "In our tests on 21 metals, its reflectance near 633 nm missed the measured one by 4 percentage points in the median, but by 19 to 28 in copper, TiN and AuAl₂, and in an earlier test by 38 in VN."}, "notes": ["The spectrum is that of independent particles, without local fields or spin–orbit coupling. The free electrons' damping isn't calculated, but taken as 0.1 eV. The transitions between bands are smeared by 0.1 eV, and their lifetimes, which would smooth peaks and dips, are left out.", "A reflectance is a flat surface's at normal incidence, and the colour is that of its mirror reflection in daylight. They and ε are means over polarisations. The film is free-standing and has that mean ε, and the sunlight is AM1.5G. The sphere is far smaller than the wavelength, and a value for a range is a mean over photon energy.", "The lowest plasmon is taken as the first energy at which ε₁ rises through zero with an ε₂ under 2, or under 5 if that zero is sharp."], "structure": {"cell": {"a": 4.072, "c": 16.246}, "sites": [["Sc", "1a", 0, 0, 0], ["Pd", "1c", 0.5, 0.5, 0], ["Pd", "1d", 0.5, 0.5, 0.5], ["Pd", "2h", 0.5, 0.5, 0.2487], ["Pd", "4i", 0, 0.5, 0.1185], ["Pd", "4i", 0, 0.5, 0.373], ["Bi", "1b", 0, 0, 0.5], ["Bi", "2g", 0, 0, 0.2439]], "relaxed_in": "r²SCAN", "starting_structure": "a calculated one from the Alexandria database"}, "values": {"unscreened_plasma_energy_of_free_electrons_eV": 2.98, "least_unscreened_plasma_energy_over_polarisations_eV": 1.81, "polarisation_of_plasmon_and_onset": "across c", "lowest_plasmon_eV": null, "interband_onset_eV": null, "reflectance_percent": {"450 nm": 60, "550 nm": 63, "633 nm": 63, "650 nm": 62}, "permittivity_at_633_nm": {"ε1": -1.0, "ε2": 35}, "interband_ε2": {"0.5 eV": 61, "0.75 eV": 50, "1 eV": 37, "1.25 eV": 31, "1.5 eV": 28, "2 eV": 34, "3 eV": 14, "5 eV": 7.3}, "plasmonic_quality_−ε1/ε2_at_633_nm": 0.03, "colour_CIELAB": {"L*": 83, "a*": -1, "b*": 2, "C*": 2}, "sunlight_absorbed_by_an_opaque_piece_percent": 39, "daylight_through_a_10_nm_film_percent": 15, "width_of_hyperbolic_range_eV": 0.0, "absorption_of_a_small_sphere_in_water_um2_per_um3": {"400 to 700 nm": 12, "700 to 1350 nm": 3.9}, "mean_interband_ε2_from_800_to_2500_nm": 40}, "ground_state": {"method": "r²SCAN", "program": "dft", "energy_above_hull_meV_per_atom": 16, "magnetic_order": "none"}, "notes_on_the_results": {"notes": ["The free electrons' plasma energy is 2.98 eV (3.4 across c and 1.8 along c). The plasmon is given for light polarised across c, where the crystal conducts best. That polarisation's ε₁ first rises through zero at 0.90 eV, but with an ε₂ of 32 that is too damped to count as a plasmon. That polarisation has no plasmon up to 24 eV.", "Up to 8 eV, the mean ε₂ of the transitions between bands has a local peak of 37 at 1.8 eV. For light polarised across c, the ε₂ of the transitions between bands is already over 1 at 0.3 eV, the lowest energy that is looked at, so no onset is given.", "The absorption of a small sphere of it in water has no strong, clear peak between 0.5 and 5 eV, but rises to 69 μm² per μm³ by 5 eV. The sphere's plasmon needs ε₁ near −3.5 and a small ε₂.", "From 0.3 eV, the lowest energy that is looked at, to 0.89 eV, ε₁ is negative for one polarisation and positive for another, and that is the widest of several such stretches. But to count as hyperbolic it has to be larger in size than ε₂ in both, and no such range is 0.05 eV wide. Within that stretch it comes nearest at 0.70 eV, where ε is −10 + 53i across c and 14 + 69i along c."]}, "run_times": {"this_property": ["r²SCAN single point with independent-particle optics (16 atoms, 256 k-points, 128-point k-mesh for the optics, 286 bands, k·p interpolation between the k-points): 3.2 min on 4 vCPUs (AMD EPYC)."]}}